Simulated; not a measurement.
{"formula": "CaIn2SnCl6", "space_group": "R3", "property": "Bader charges", "method": {"name": "r²SCAN+rVV10, with Bader's analysis of the density", "program": "our DFT code", "known_error": "In our tests on over 100 crystals, our DFT code's and VASP's mean charges of an element differed by 0.01 e in the median, and by about 0.3 e at most, in perchlorates, where our DFT code's match a calculation with all the electrons."}, "notes": ["A Bader charge is not an oxidation state: in a salt it's usually smaller, and in an alloy it also counts how the atoms share the space.", "Our own script averages the atoms' charges, and gives any maximum of the density on a bond between two like atoms of a non-metal or metalloid to those atoms.", "The values leave out spin–orbit coupling.", "The remaining notes are on the crystal's structure and ground state.", "The gap of a halide in r²SCAN+rVV10 is typically 25 to 35% too narrow, by our tests."], "structure": {"cell": {"a": 7.736, "c": 17.038}, "sites": [["Ca", "3a", 0, 0, 0], ["In", "3a", 0, 0, 0.2366], ["In", "3a", 0, 0, 0.7373], ["Sn", "3a", 0, 0, 0.4959], ["Cl", "9b", 0.0222, 0.5907, 0.2631], ["Cl", "9b", 0.0521, 0.4234, 0.7716]], "relaxed_in": "r²SCAN+rVV10", "starting_structure": "a calculated one from the Alexandria database"}, "values": {"mean_charges_e": {"Ca": 1.6, "In": 0.8, "Sn": 1.36, "Cl": -0.76}, "mean_basin_volumes_Å3": {"Ca": 13.4, "In": 32.5, "Sn": 23.2, "Cl": 32.1}}, "ground_state": {"method": "r²SCAN+rVV10", "program": "our DFT code", "energy_above_hull_meV_per_atom": 73, "magnetic_order": "none"}, "run_times": {"this_property": ["Our DFT code, r²SCAN+rVV10 single point with Bader charges (10 atoms, 5×5×5 k-mesh): 48 s on 4 vCPUs (Intel Xeon)."]}}